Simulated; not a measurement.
{"formula": "K2ReF6", "space_group": "P-3m1", "property": "Bader charges", "method": {"name": "r²SCAN, with Bader's analysis of the density", "program": "our DFT code", "known_error": "In our tests on over 100 crystals, our DFT code's and VASP's mean charges of an element differed by 0.01 e in the median, and by about 0.3 e at most, in perchlorates, where our DFT code's match a calculation with all the electrons."}, "notes": ["A Bader charge is not an oxidation state: in a salt it's usually smaller, and in an alloy it also counts how the atoms share the space.", "Our own script averages the atoms' charges, and gives any maximum of the density on a bond between two like atoms of a non-metal or metalloid to those atoms.", "The values leave out spin–orbit coupling.", "The remaining notes are on the crystal's structure and ground state.", "With spin–orbit coupling a gap in r²SCAN is usually too narrow, so it needn't be nearer the real one than the gap without.", "The magnetic orders were compared without spin–orbit coupling, which is strong on Re, and can change which is lowest.", "r²SCAN can choose the wrong magnetic order, or give one to a crystal that really has none."], "caution": "The crystal's structure or ground state is in some doubt; see the notes after the results.", "structure": {"cell": {"a": 5.851, "c": 4.523}, "sites": [["K", "2d", "1/3", "2/3", 0.2909], ["Re", "1a", 0, 0, 0], ["F", "6i", 0.164, 0.836, 0.7699]], "relaxed_in": "r²SCAN", "starting_structure": "a measured one from the Crystallography Open Database"}, "values": {"mean_charges_e": {"K": 0.92, "Re": 2.51, "F": -0.72}, "mean_basin_volumes_Å3": {"K": 18.5, "Re": 11.6, "F": 14.3}}, "ground_state": {"method": "r²SCAN", "program": "our DFT code", "energy_above_hull_meV_per_atom": 0, "magnetic_order": "antiferromagnetic"}, "notes_on_the_results": {"notes": ["The remaining notes are on the crystal's structure and ground state.", "Only estimates put some other structures of this formula higher, so one may still be lower. They rest partly on stored DFT results in our DFT code's r²SCAN+rVV10 and VASP's r²SCAN, shifted by a fit to the scale of our DFT code's r²SCAN, and partly on a structure that a learned potential relaxed, and DFT didn't.", "Without a U, the gap in r²SCAN of a compound with moments on an open d shell can be several times too narrow."]}, "run_times": {"this_property": ["Our DFT code, r²SCAN single point with Bader charges (18 atoms, 192 k-points, spin-polarised): 16 s on 16 vCPUs (AMD EPYC)."]}}